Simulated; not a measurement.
{"formula": "SrCaBr4", "space_group": "P2/m", "property": "orbital make-up of the electronic states", "method": {"name": "r²SCAN+rVV10, with Löwdin's projections of the states", "program": "our DFT code", "known_error": "In our tests on 61 crystals, our DFT code and VASP agreed within 0.05 eV on a centre and 1 point on a share nine times in ten, but another choice of orbitals often changes a share by 10 to 60% of itself, and typically moves a centre by 0.1 eV, or by 0.3 for an early metal's d and 0.7 for a metal's p."}, "notes": ["Our DFT code projects the states on free atoms' orbitals, made orthogonal by Löwdin's method, and our own script averages over energy, so counts and shares are approximate.", "A shell's centre is the mean energy of the middle 80% of its filled states, over all its element's atoms, and its marks are the means around their 10% and 90% points. Its count includes its share of the bonds, so a formally empty shell has one too.", "Energies are from the valence-band top, and states are counted down to −17 eV. A shell may have gaps between its marks, so its centre is a mean and needn't be a level. Weight in a distant band can pull a mark far out, and the centre too.", "The shares of the highest filled and the lowest empty state are means over any states that are degenerate with them. Those within 0.3 eV can differ, since a flatter band nearby can outweigh that state.", "The rest of the states lies in shells that aren't named, such as most elements' outer s, or in no orbital, as between the atoms. At the lowest empty state it is so large that the named shells are a poor description. Most metals' empty p shells aren't projected on, so their neighbours' counts and shares take in part of that weight.", "The empty d shells of Sr and Ca are projected on for the shares, and not for the counts.", "The d shells of Sr and Ca are wide enough to take in part of the neighbours' states, so their weight in the filled states can be too high.", "These states are calculated without spin–orbit coupling, which would split Br 4p.", "The remaining notes are on the crystal's structure and ground state.", "The gap of a halide in r²SCAN+rVV10 is typically 25 to 35% too narrow, by our tests."], "structure": {"cell": {"a": 6.597, "b": 4.405, "c": 7.657, "beta": 112.59}, "sites": [["Sr", "1a", 0, 0, 0], ["Ca", "1f", 0, 0.5, 0.5], ["Br", "2m", 0.2518, 0, 0.7374], ["Br", "2n", 0.2533, 0.5, 0.265]], "relaxed_in": "r²SCAN+rVV10", "starting_structure": "a calculated one from the Alexandria database"}, "values": {"filled_shells": {"Br 4p": {"electrons_per_atom": 5.7, "centre_eV": -1.27, "lower_mark_eV": -2.1, "upper_mark_eV": -0.5}}, "shares_within_0.3_eV_of_the_valence_band_top_percent": {"Br 4p": 98, "Sr 4d": 1, "the rest": 1}, "shares_within_0.3_eV_of_the_conduction_band_bottom_percent": {"Ca 3d": 45, "Sr 4d": 34, "Br 4p": 5, "the rest": 16}, "shares_of_the_highest_filled_state_percent": {"Br 4p": 99, "the rest": 1}, "shares_of_the_lowest_empty_state_percent": {"Ca 3d": 32, "Sr 4d": 22, "Br 4p": 4, "the rest": 42}}, "ground_state": {"method": "r²SCAN+rVV10", "program": "our DFT code", "energy_above_hull_meV_per_atom": 35, "magnetic_order": "none"}, "run_times": {"this_property": ["Our DFT code, r²SCAN+rVV10 single point with density of states, 2 runs (6 atoms, 96 k-points, 936-point k-mesh for the density of states): 26 to 31 s each on 16 vCPUs (Intel Xeon).", "Of these, the runs added for the analysis of the shells (methods run: r²SCAN+rVV10) used 6.9 vCPU-minutes.", "Of these, the runs added for the analysis of the band edges (methods run: r²SCAN+rVV10) used 8.3 vCPU-minutes.", "A calculation may also rest on runs that weren't added for it."]}}